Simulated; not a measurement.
{"formula": "Y2Bi2O7", "space_group": "Fd-3m", "property": "orbital make-up of the electronic states", "method": {"name": "r²SCAN, with Löwdin's projections of the states", "program": "our DFT code", "known_error": "In our tests on 61 crystals, our DFT code and VASP agreed within 0.05 eV on a centre and 1 point on a share nine times in ten, but another choice of orbitals often changes a share by 10 to 60% of itself, and typically moves a centre by 0.1 eV, or by 0.3 for an early metal's d and 0.7 for a metal's p."}, "notes": ["Our DFT code projects the states on free atoms' orbitals, made orthogonal by Löwdin's method, and our own script averages over energy, so counts and shares are approximate.", "A shell's centre is the mean energy of the middle 80% of its filled states, over all its element's atoms, and its marks are the means around their 10% and 90% points. Its count includes its share of the bonds, so a formally empty shell has one too.", "What a shell has below the lowest energy that is counted, as in the 2s bands of N, O and F, is left out, so its count can be short.", "Energies are from the Fermi level, and states are counted down to −12 eV, or −17 for Bi 6s. A shell may have gaps between its marks, so its centre is a mean and needn't be a level. Weight in a distant band can pull a mark far out, and the centre too.", "Densities of states are of both spins, and are converged to about 5%, except beside narrow peaks and in dips. Those at the Fermi level are averaged over about 0.1 eV, so beside a steep edge they take in its tail.", "The rest of the states lies in shells that aren't named, such as most elements' outer s, or in no orbital, as between the atoms. Most metals' empty p shells aren't projected on, so their neighbours' counts and shares take in part of that weight.", "The d shell of Y is wide enough to take in part of the neighbours' states, so its weight in the filled states and at the Fermi level can be too high.", "These states are calculated without spin–orbit coupling, which would split Bi 6p.", "The remaining notes are on the crystal's structure and ground state.", "Without a U, r²SCAN can turn an insulating oxide or halide with moments into a metal.", "r²SCAN can give a metal moments that are too large, or that the real one lacks, and can choose the wrong order."], "caution": "The crystal's structure or ground state is in some doubt; see the notes after the results.", "values": {"filled_shells": {"Y 4d": {"electrons_per_atom": 1.1, "centre_eV": -3.99, "lower_mark_eV": -5.8, "upper_mark_eV": -2.7}, "Bi 6s": {"electrons_per_atom": 1.4, "centre_eV": -9.26, "lower_mark_eV": -11.1, "upper_mark_eV": -0.4}, "Bi 6p": {"electrons_per_atom": 1.2, "centre_eV": -5.41, "lower_mark_eV": -6.5, "upper_mark_eV": -3.6}, "O 2p": {"electrons_per_atom": 5.0, "centre_eV": -3.73, "lower_mark_eV": -6.1, "upper_mark_eV": -2.2}}, "states_at_the_fermi_level_per_eV_per_atom": 0.55, "mean_states_per_eV_per_atom_in_ranges_from_the_fermi_level": {"−1.5 to 0 eV": 0.12, "−0.3 to 0 eV": 0.36, "0 to 0.3 eV": 0.45, "0 to 1.5 eV": 0.12}, "shares_at_the_fermi_level_percent": {"O 2p": 65, "Bi 6s": 27, "Y 4d": 3, "Bi 6p": 1, "the rest": 4}, "states_at_the_fermi_level_per_eV_per_atom_of_its_element": {"Y 4d": 0.1, "Bi 6s": 0.82, "Bi 6p": 0.037, "O 2p": 0.56}}, "structure": {"origin_choice": 2, "cell": {"a": 10.821}, "sites": [["Y", "16c", 0, 0, 0], ["Bi", "16d", 0.5, 0.5, 0.5], ["O", "8a", 0.125, 0.125, 0.125], ["O", "48f", 0.3984, 0.125, 0.125]], "relaxed_in": "r²SCAN", "starting_structure": "a calculated one from the Materials Project"}, "ground_state": {"method": "r²SCAN", "program": "our DFT code", "energy_above_hull_meV_per_atom": 146, "magnetic_order": "ferromagnetic", "kind_of_order_is_decided_in_this_method": false}, "notes_on_the_results": {"notes": ["Within 1.5 eV of the Fermi level the density of states, per eV and atom and averaged over about 0.1 eV, is highest (0.55) at the Fermi level. It stays above half of that from −0.18 to +0.38 eV. Within 1.5 eV of the Fermi level it is lowest (0.000) at +1.10 eV.", "The remaining notes are on the crystal's structure and ground state.", "Another structure of this formula, one from the Materials Project in space group P2_1, lies 31 meV per atom below the crystal.", "The magnetic order is undecided, since the lowest states are too close to rank with confidence.", "By the formula's charges, its Bi has a partly filled s shell, so in the real crystal those ions may split into two valences, and have no moments. In our tests the lowest forms of BaBiO₃, SrBiO₃ and BiO₂ had two Bi sites and no moments."]}, "run_times": {"this_property": ["Our DFT code, r²SCAN single point with density of states (22 atoms, 6×6×6 k-mesh, 11×11×11 k-mesh for the density of states, spin-polarised): 3.5 min on 16 vCPUs (AMD EPYC)."]}}